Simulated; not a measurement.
{"formula": "SbTeI", "space_group": "C2/m", "property": "relaxed structure and ground state", "method": {"name": "r²SCAN+D4", "program": "dft", "in_general": "The crystal is relaxed with density functional theory in a plane-wave PAW code, using r²SCAN+D4, with spin. That is r²SCAN, a meta-GGA functional, with the D4 correction for dispersion forces. DFT starts from a learned potential's guess (PET-MAD or PET-OMat) where that lies near the starting structure, and from the starting structure too where the guess goes far. A few collinear magnetic orders are tried wherever a moment survives, and the relaxation keeps the starting symmetry unless such an order lowers it. All this is at 0 K, for perfectly ordered crystals, without zero-point energy, spin–orbit coupling or a Hubbard U. D4 adds an attraction between pairs of atoms, whose strength goes by their elements, their numbers of neighbours and their estimated charges, and a term for triples. For many elements the pairs' strength can change abruptly with the number of neighbours, which put steps of up to 40 meV per atom in the energies of their measured crystals as we scaled the cells. Such steps turned up with Be, Na, Mg, K, Ca, Cr, Mn, Fe, Co, Ni, Rb, Sr, Tc, Ru, Pd, In, Sn, Cs, Ba, Eu, Re, Os, Tl and Pb, though seldom with some of them. Smaller ones, of up to about 7 meV per atom, also turned up with some of the other elements, most often Mo and W.", "caveats": ["Spin–orbit coupling, which is left out, may narrow this gap. In our tests on 207 iodides, pooled over methods from PBE and r²SCAN to hybrids and G₀W₀, it took 0.2 eV off the gap in the median, and up to 0.5.", "It is sometimes given in P-1, a subgroup of this structure's C2/m."]}, "structure": {"cell": {"a": 13.987, "b": 4.263, "c": 9.434, "beta": 129.3}, "sites": [["Sb", "4i", 0.1317, 0, 0.2567], ["Te", "4i", 0.1777, 0, 0.5957], ["I", "4i", 0.4205, 0, 0.1363]], "relaxed_in": "r²SCAN+D4", "starting_structure": "a measured one from the Crystallography Open Database", "before_relaxation": {"space_group": "C2/m", "cell": {"a": 13.676, "b": 4.228, "c": 9.194, "beta": 128.59}, "sites": [["Sb", "4i", 0.1342, 0, 0.2534], ["Te", "4i", 0.174, 0, 0.5944], ["I", "4i", 0.4184, 0, 0.1365]]}}, "values": {"volume_Å3_per_atom": 36.27, "density_g_per_cm3": 5.74, "formation_energy_eV_per_atom": -0.26, "band_gap_eV": 0.96, "least_direct_gap_eV": 1.39, "magnetic_order": "none"}, "measured": ["Measured at an unlisted temperature: a = 13.676 Å, b = 4.228 Å, c = 9.194 Å and β = 128.59° (Ibanez et al., Journal of Solid State Chemistry, 1983; COD 1008205). The relaxed volume is 4.8% larger. In the measured cell, the relaxed fractional coordinates put every atom within 0.06 Å of its measured place."], "notes_on_the_results": {"notes": ["Relaxed SbTeI: space group C2/m, 6 atoms in the primitive cell, 36.27 Å³ per atom, 5.74 g/cm³", "Neighbours: Sb has 3 Te (1 at 2.84 and 2 at 2.98 Å) and 2 I at 3.21 Å [SbTe₃I₂ square pyramid]. Te has 3 Sb (1 at 2.84 and 2 at 2.98 Å). I has 2 Sb at 3.21 Å (83° apart). The shortest Sb–Sb distance is 3.80 Å.", "The strongest bonds, judged by their lengths, form chains, and the shortest contact between those is Sb–Sb at 3.80 Å.", "Formation energy: −0.260 eV per atom, from rhombohedral Sb (space group R-3m), trigonal Te (space group P3_121) and solid I₂ (space group Cmce).", "Magnetism: no moments survive from a start with parallel spins.", "Band gap (r²SCAN+D4): 0.96 eV, indirect, from a point near k = (0, 0.15, 0.01) to a point near k = (0.2, 0, 0.4). The least direct gap is 1.39 eV, at the zone-boundary point k = (0, 0, 0.5). Spin–orbit coupling, which is left out, may narrow this gap. In our tests on 207 iodides, pooled over methods from PBE and r²SCAN to hybrids and G₀W₀, it took 0.2 eV off the gap in the median, and up to 0.5. Here k is in the reciprocal axes of the conventional cell."]}, "run_times": {"this_calculation": ["r²SCAN+D4 single point (6 atoms, 48 k-points, spin-polarised): 33 s on 4 vCPUs (Intel Xeon).", "r²SCAN+D4 relaxation (6 atoms, 81 k-points, 12 steps): 56 s on 4 vCPUs (AMD EPYC).", "r²SCAN+D4 relaxation (6 atoms, 200 k-points, 3 steps): 10 s on 16 vCPUs (AMD EPYC).", "r²SCAN+D4 single point with band energies, 3 runs (6 atoms, 48 k-points): from 6 s (bands at 25 k-points) to 28 s (bands at 88 k-points) on 4 vCPUs, summing to 49 s.", "Together these used 12 vCPU-minutes."]}}